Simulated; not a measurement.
{"formula": "TiFe2Pt", "space_group": "P4/mmm", "property": "surface energy and work function", "of": {"face": "(1 0 0)", "terminations": ["TiFe, with FePt at 1.90 Å beneath it as cut", "FePt, with TiFe at 1.90 Å beneath it as cut"]}, "method": {"name": "r²SCAN on a slab", "program": "dft", "known_error": "In our r²SCAN tests on four faces of Fe and Ni, work functions were 0.25 to 1.0 eV too low, and Fe's mean surface energy matched measurement; other magnets' are untested."}, "notes": ["The slab was started in the crystal's magnetic order, and no other was tried at the face.", "The surface stress is rough: in our test on one face of a metal, it went from 0.8 to 1.9 N/m with the mesh and the thickness.", "The moments are sizes, for each element's outermost atoms, however deep those lie. Each is within a sphere whose radius is about 0.4 of its atom's shortest bond, so a change in that bond at the face changes the value by that alone.", "The cut breaks 14.0 Fe–Fe (2.68 Å), 14.0 Fe–Pt (2.67 Å), 14.0 Ti–Fe (2.67 Å) and 14.0 Ti–Pt (2.68 Å) bonds per nm², for the two new faces together.", "The slab's two sides differ, so its energy and stress are their means, and any pair of numbers is in the order of the terminations.", "The slab is bare and stoichiometric. A learned potential (PET-OMat) chose its cut and starting positions, from which r²SCAN relaxed it, with its middle held. A reconstruction may have been missed, and no other thickness was tried.", "The values leave out spin–orbit coupling.", "The remaining notes are on the crystal's structure and ground state.", "r²SCAN puts the magnetic metals Cr, Fe and Co too low in energy beside many of their compounds, so one that has been made can seem unstable, most of all where that element is among its competing phases.", "r²SCAN can give a metal moments that are too large, or that the real one lacks, and can choose the wrong order."], "values": {"mean_surface_energy_J_per_m2": 2.42, "work_function_eV": [4.15, 4.47], "mean_tensile_surface_stress_averaged_over_directions_N_per_m": 2.3, "outer_atoms_move_out_from_slab_middle_A": [{"Ti": 0.14, "Fe": -0.16}, {"Fe": 0.07, "Pt": -0.05}], "moment_within_spheres_of_topmost_atoms_μB": [{"Ti": 1.32, "Fe": 2.88}, {"Ti": 0.86, "Fe": 3.22}], "their_moment_within_spheres_in_the_crystal_μB": [{"Ti": 0.93, "Fe": 2.6}, {"Ti": 0.93, "Fe": 2.6}]}, "structure": {"cell": {"a": 3.794, "c": 3.767}, "sites": [["Ti", "1a", 0, 0, 0], ["Fe", "2e", 0, 0.5, 0.5], ["Pt", "1c", 0.5, 0.5, 0]], "relaxed_in": "r²SCAN", "starting_structure": "a calculated one from the Alexandria database", "slab": {"atoms": 12, "thickness_A": 11.4, "surface_cell": {"a": 3.79, "b": 3.77, "gamma": 90.0}}}, "ground_state": {"method": "r²SCAN", "program": "dft", "energy_above_hull_meV_per_atom": 80, "magnetic_order": "ferrimagnetic"}, "run_times": {"this_property": ["The learned potential PET-OMat, first guess at the structure, which DFT may not use (4 atoms): 8 s on 4 vCPUs (AMD EPYC).", "The learned potential PET-OMat, screening and relaxations of candidate slabs, 3 runs (at most 96 atoms): from 22 s (1 face) to 2.5 min (13 faces) on 16 vCPUs, summing to 3.6 min.", "r²SCAN relaxation in a fixed cell, 3 runs (spin-polarised, cell with vacuum): from 30 s (12 atoms, 100 k-points, 6 steps) to 54 s (12 atoms, 100 k-points, 7 steps) on 16 vCPUs, summing to 2.0 min.", "r²SCAN single point, 3 runs (spin-polarised, cell with vacuum): from 31 s to 60 s (both of those: 12 atoms, 225 k-points) on 16 vCPUs, summing to 2.1 min.", "r²SCAN single point, 3 runs (4 atoms, spin-polarised): from 31 s (4,050 k-points) to 2.5 min (3,630 k-points) on 4 vCPUs (Intel Xeon), summing to 3.8 min.", "Together these used 2.3 vCPU-hours.", "These runs were for 3 cuts of its faces together."]}}